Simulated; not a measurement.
{"formula": "Ag3TeSe3Br", "space_group": "R3m", "property": "band gap", "method": {"name": "HSE06, without phonons or spin–orbit coupling, but for the values that name the coupling", "program": "dft", "known_error": "In our tests on 80 compounds of Cu or Ag, HSE06 missed the measured gap by 0.35 eV on average, and was usually too narrow."}, "notes": ["The change that spin–orbit coupling makes to the gap is from HSE06 made self-consistent with it.", "Coordinates of k are in the reciprocal axes of the conventional cell."], "structure": {"cell": {"a": 8.096, "c": 11.774}, "sites": [["Ag", "9b", 0.1328, 0.8672, 0], ["Te", "3a", 0, 0, 0.6666], ["Se", "9b", 0.1552, 0.8448, 0.7772], ["Br", "3a", 0, 0, 0.3228]], "relaxed_in": "r²SCAN+rVV10", "starting_structure": "a calculated one, made by putting other elements into a structure from the Materials Project or the Crystallography Open Database and relaxing it with the learned potential PET-OMat"}, "values": {"band_gap_eV": 1.66, "gap_type": "indirect", "valence_top_at": "zone-boundary point k = (0, 0, 1.5)", "conduction_bottom_at": "Γ", "least_direct_gap_eV": 1.92, "least_direct_gap_at": "Γ", "band_gap_with_spin_orbit_eV": 1.62, "least_direct_gap_with_spin_orbit_eV": 1.78}, "ground_state": {"method": "r²SCAN+rVV10", "program": "dft", "energy_above_hull_meV_per_atom": 28, "band_gap_eV": 1.06, "band_gap_with_spin_orbit_eV": 1.02, "magnetic_order": "none"}, "run_times": {"this_property": ["HSE06 single point with band energies, 2 runs (8 atoms): 13 s (3×3×3 k-mesh, bands at 1 k-point) and 47 s (80 k-points, bands at 4 k-points) on 16 vCPUs (AMD EPYC).", "HSE06+SOC single point with band energies (8 atoms, 3×3×3 k-mesh, bands at 1 k-point): 91 s on 16 vCPUs (AMD EPYC).", "Together these used 40 vCPU-minutes."]}}